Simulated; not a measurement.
{"series": "A free film of polar orthorhombic (Pca2₁) HfO2 with (010) faces, 6 layers of cations thick, at its crystal's own lattice, with n × (HCl taken up) on each face of the cell", "what_changes": "the number n", "about": "These values are gathered from the members' own records, and the series may have further members that aren't given here. A pair of members is compared in the methods that have both. The methods disagree on it if two put it in opposite orders, each by more than any stated margin, and it's otherwise too close to tell if one is within that margin. Signs are counted likewise. A percentage is null where the mean size is within the margin. Agreement between methods doesn't show that they're right.", "quantities": [{"quantity": "the mean surface energy of its two faces, against free HCl at 0 K, in J/m²", "methods_and_checks": ["Single points, in VASP unless another code is named, on r²SCAN+rVV10 structures that the learned potential PET-MAD searched, at 0 K with static nuclei. One-shot HSE06 is HSE06's energy and levels on r²SCAN+rVV10's orbitals, without self-consistency. It hasn't been checked against measurements. A search with twice the effort, from another seed, found a lower form, by over 0.02 J/m², in 3 of 34 films with an ending or moved ions that keep their phase. The largest gain was 0.09 J/m², or 8% of their mean surface energy. The records give the forms so found, but a film with no such start may have missed as much."], "members": [{"member": "n = 1", "note": "It was cut through a plane of cations, which left at least one face grooved or stepped, with its outer plane only partly filled. Its layers here are equal groups of cations in order of their heights as cut, and one may span two planes. It lies on another cut of the crystal than the one that breaks the fewest bonds, on which it ended higher or left its phase. Like films may lie on either cut, and a difference between them can be mainly due to that. The bare film that its change counts from lies on another cut of the crystal, so that change includes rearranging the film from one cut to the other. The bare film that its change counts from is only metastable, 0.44 J/m² over one that has left the phase, in r²SCAN+rVV10. Its cut leaves two unlike faces.", "r²SCAN+rVV10": 0.945, "r²SCAN": 0.757, "PBEsol": 0.671, "LDA": 0.737, "one-shot HSE06": 0.633, "HSE06": 0.624}, {"member": "n = 2", "note": "The bare film that its change counts from is only metastable, 0.44 J/m² over one that has left the phase, in r²SCAN+rVV10.", "r²SCAN+rVV10": -0.244, "r²SCAN": -0.215, "PBEsol": -0.266, "LDA": -0.545, "one-shot HSE06": -0.134, "HSE06": -0.139}], "agreement": {"margin": 0.02, "all methods": {"on_each_member's_sign": {"agree": 2, "disagree": 0}, "on_each_pair's_order": {"agree": 1, "disagree": 0}}, "r²SCAN against r²SCAN+rVV10": {"on_each_member's_sign": {"agree": 2, "disagree": 0}, "on_each_pair's_order": {"agree": 1, "disagree": 0}, "mean_difference": -0.0795, "mean_absolute_difference_as_percent_of_the_mean_size": 18.3, "mean_absolute_difference_in_changes_between_members_as_percent_of_their_mean_size": 18.3}, "PBEsol against r²SCAN+rVV10": {"on_each_member's_sign": {"agree": 2, "disagree": 0}, "on_each_pair's_order": {"agree": 1, "disagree": 0}, "mean_difference": -0.148, "mean_absolute_difference_as_percent_of_the_mean_size": 24.9, "mean_absolute_difference_in_changes_between_members_as_percent_of_their_mean_size": 21.2}, "LDA against r²SCAN+rVV10": {"on_each_member's_sign": {"agree": 2, "disagree": 0}, "on_each_pair's_order": {"agree": 1, "disagree": 0}, "mean_difference": -0.255, "mean_absolute_difference_as_percent_of_the_mean_size": 42.8, "mean_absolute_difference_in_changes_between_members_as_percent_of_their_mean_size": 7.8}, "one-shot HSE06 against r²SCAN+rVV10": {"on_each_member's_sign": {"agree": 2, "disagree": 0}, "on_each_pair's_order": {"agree": 1, "disagree": 0}, "mean_difference": -0.101, "mean_absolute_difference_as_percent_of_the_mean_size": 35.5, "mean_absolute_difference_in_changes_between_members_as_percent_of_their_mean_size": 35.5}, "HSE06 against r²SCAN+rVV10": {"on_each_member's_sign": {"agree": 2, "disagree": 0}, "on_each_pair's_order": {"agree": 1, "disagree": 0}, "mean_difference": -0.108, "mean_absolute_difference_as_percent_of_the_mean_size": 35.8, "mean_absolute_difference_in_changes_between_members_as_percent_of_their_mean_size": 35.8}}}, {"quantity": "the film's energy over the compound's usual crystal, against free HCl at 0 K, in meV per cation", "methods_and_checks": ["Single points, in VASP unless another code is named, on r²SCAN+rVV10 structures that the learned potential PET-MAD searched, at 0 K with static nuclei. One-shot HSE06 is HSE06's energy and levels on r²SCAN+rVV10's orbitals, without self-consistency. It hasn't been checked against measurements. A search with twice the effort, from another seed, found a lower form, by over 0.02 J/m², in 3 of 34 films with an ending or moved ions that keep their phase. The largest gain was 0.09 J/m², or 8% of their mean surface energy. The records give the forms so found, but a film with no such start may have missed as much."], "members": [{"member": "n = 1", "note": "It was cut through a plane of cations, which left at least one face grooved or stepped, with its outer plane only partly filled. Its layers here are equal groups of cations in order of their heights as cut, and one may span two planes. It lies on another cut of the crystal than the one that breaks the fewest bonds, on which it ended higher or left its phase. Like films may lie on either cut, and a difference between them can be mainly due to that. The bare film that its change counts from lies on another cut of the crystal, so that change includes rearranging the film from one cut to the other. The bare film that its change counts from is only metastable, 0.44 J/m² over one that has left the phase, in r²SCAN+rVV10. Its cut leaves two unlike faces.", "r²SCAN+rVV10": 303.5, "r²SCAN": 269.0, "PBEsol": 243.6, "LDA": 250.4, "one-shot HSE06": 245.2, "HSE06": 243.2}, {"member": "n = 2", "note": "The bare film that its change counts from is only metastable, 0.44 J/m² over one that has left the phase, in r²SCAN+rVV10.", "r²SCAN+rVV10": -21.9, "r²SCAN": 2.8, "PBEsol": -12.8, "LDA": -100.6, "one-shot HSE06": 35.1, "HSE06": 34.3}], "agreement": {"margin": 3.0, "all methods": {"on_each_member's_sign": {"agree": 1, "disagree": 1}, "on_each_pair's_order": {"agree": 1, "disagree": 0}}, "r²SCAN against r²SCAN+rVV10": {"on_each_member's_sign": {"agree": 1, "disagree": 0, "too_close_to_tell": 1}, "on_each_pair's_order": {"agree": 1, "disagree": 0}, "mean_difference": -4.9, "mean_absolute_difference_as_percent_of_the_mean_size": 18.2, "mean_absolute_difference_in_changes_between_members_as_percent_of_their_mean_size": 18.2}, "PBEsol against r²SCAN+rVV10": {"on_each_member's_sign": {"agree": 2, "disagree": 0}, "on_each_pair's_order": {"agree": 1, "disagree": 0}, "mean_difference": -25.4, "mean_absolute_difference_as_percent_of_the_mean_size": 21.2, "mean_absolute_difference_in_changes_between_members_as_percent_of_their_mean_size": 21.2}, "LDA against r²SCAN+rVV10": {"on_each_member's_sign": {"agree": 2, "disagree": 0}, "on_each_pair's_order": {"agree": 1, "disagree": 0}, "mean_difference": -65.9, "mean_absolute_difference_as_percent_of_the_mean_size": 40.5, "mean_absolute_difference_in_changes_between_members_as_percent_of_their_mean_size": 7.9}, "one-shot HSE06 against r²SCAN+rVV10": {"on_each_member's_sign": {"agree": 1, "disagree": 1}, "on_each_pair's_order": {"agree": 1, "disagree": 0}, "mean_difference": -0.65, "mean_absolute_difference_as_percent_of_the_mean_size": 35.4, "mean_absolute_difference_in_changes_between_members_as_percent_of_their_mean_size": 35.4}, "HSE06 against r²SCAN+rVV10": {"on_each_member's_sign": {"agree": 1, "disagree": 1}, "on_each_pair's_order": {"agree": 1, "disagree": 0}, "mean_difference": -2.05, "mean_absolute_difference_as_percent_of_the_mean_size": 35.8, "mean_absolute_difference_in_changes_between_members_as_percent_of_their_mean_size": 35.8}}}, {"quantity": "the film's gap, in eV", "methods_and_checks": ["Single points, in VASP unless another code is named, on r²SCAN+rVV10 structures that the learned potential PET-MAD searched, at 0 K with static nuclei. One-shot HSE06 is HSE06's energy and levels on r²SCAN+rVV10's orbitals, without self-consistency. The crystals' ionisation energies in HSE06, one-shot or self-consistent, against 9 from photoemission on oxides and GaN: 7% off on average (our mark is 10%), and 3 are too large in size; the changes between them are 71% off (mark 50%), and 24 of 27 go the right way. This missed our marks. A search with twice the effort, from another seed, found a lower form, by over 0.02 J/m², in 3 of 34 films with an ending or moved ions that keep their phase. The largest gain was 0.09 J/m², or 8% of their mean surface energy. The records give the forms so found, but a film with no such start may have missed as much. With hydrogen on the faces, the levels depend on which of several nearly tied arrangements is lowest. In 33 of our first 94 watered films with several forms, those within 0.1 eV of each other differed by over 0.5 eV in the vacuum's step, and by up to 1.9 eV, or 30% of an ionisation energy. One-shot gaps are wider than self-consistent ones by 10% in TiO2, 32% in CeO2, and within 5% of them in our other compounds that had both."], "members": [{"member": "n = 1", "note": "It was cut through a plane of cations, which left at least one face grooved or stepped, with its outer plane only partly filled. Its layers here are equal groups of cations in order of their heights as cut, and one may span two planes. It lies on another cut of the crystal than the one that breaks the fewest bonds, on which it ended higher or left its phase. Like films may lie on either cut, and a difference between them can be mainly due to that. The bare film that its change counts from lies on another cut of the crystal, so that change includes rearranging the film from one cut to the other. The bare film that its change counts from is only metastable, 0.44 J/m² over one that has left the phase, in r²SCAN+rVV10. Its cut leaves two unlike faces.", "r²SCAN+rVV10": 4.67, "one-shot HSE06": 5.91, "HSE06": 5.79}, {"member": "n = 2", "note": "The bare film that its change counts from is only metastable, 0.44 J/m² over one that has left the phase, in r²SCAN+rVV10.", "r²SCAN+rVV10": 4.25, "one-shot HSE06": 5.37, "HSE06": 5.2}], "agreement": {"margin": 0.05, "all methods": {"on_each_member's_sign": {"agree": 2, "disagree": 0}, "on_each_pair's_order": {"agree": 1, "disagree": 0}}, "one-shot HSE06 against r²SCAN+rVV10": {"on_each_member's_sign": {"agree": 2, "disagree": 0}, "on_each_pair's_order": {"agree": 1, "disagree": 0}, "mean_difference": 1.18, "mean_absolute_difference_as_percent_of_the_mean_size": 26.5, "mean_absolute_difference_in_changes_between_members_as_percent_of_their_mean_size": 28.6}, "HSE06 against r²SCAN+rVV10": {"on_each_member's_sign": {"agree": 2, "disagree": 0}, "on_each_pair's_order": {"agree": 1, "disagree": 0}, "mean_difference": 1.04, "mean_absolute_difference_as_percent_of_the_mean_size": 23.2, "mean_absolute_difference_in_changes_between_members_as_percent_of_their_mean_size": 40.5}}}, {"quantity": "the crystal's ionisation energy through the film's faces, as their mean, in eV", "methods_and_checks": ["Single points, in VASP unless another code is named, on r²SCAN+rVV10 structures that the learned potential PET-MAD searched, at 0 K with static nuclei. One-shot HSE06 is HSE06's energy and levels on r²SCAN+rVV10's orbitals, without self-consistency. The crystals' ionisation energies in HSE06, one-shot or self-consistent, against 9 from photoemission on oxides and GaN: 7% off on average (our mark is 10%), and 3 are too large in size; the changes between them are 71% off (mark 50%), and 24 of 27 go the right way. This missed our marks. A search with twice the effort, from another seed, found a lower form, by over 0.02 J/m², in 3 of 34 films with an ending or moved ions that keep their phase. The largest gain was 0.09 J/m², or 8% of their mean surface energy. The records give the forms so found, but a film with no such start may have missed as much. With hydrogen on the faces, the levels depend on which of several nearly tied arrangements is lowest. In 33 of our first 94 watered films with several forms, those within 0.1 eV of each other differed by over 0.5 eV in the vacuum's step, and by up to 1.9 eV, or 30% of an ionisation energy. One-shot gaps are wider than self-consistent ones by 10% in TiO2, 32% in CeO2, and within 5% of them in our other compounds that had both."], "members": [{"member": "n = 1", "note": "It was cut through a plane of cations, which left at least one face grooved or stepped, with its outer plane only partly filled. Its layers here are equal groups of cations in order of their heights as cut, and one may span two planes. It lies on another cut of the crystal than the one that breaks the fewest bonds, on which it ended higher or left its phase. Like films may lie on either cut, and a difference between them can be mainly due to that. The bare film that its change counts from lies on another cut of the crystal, so that change includes rearranging the film from one cut to the other. The bare film that its change counts from is only metastable, 0.44 J/m² over one that has left the phase, in r²SCAN+rVV10. Its cut leaves two unlike faces.", "r²SCAN+rVV10": 8.21, "one-shot HSE06": 8.97, "HSE06": 8.97}, {"member": "n = 2", "note": "The bare film that its change counts from is only metastable, 0.44 J/m² over one that has left the phase, in r²SCAN+rVV10.", "r²SCAN+rVV10": 8.76, "one-shot HSE06": 9.52, "HSE06": 9.55}], "agreement": {"margin": 0.05, "all methods": {"on_each_member's_sign": {"agree": 2, "disagree": 0}, "on_each_pair's_order": {"agree": 1, "disagree": 0}}, "one-shot HSE06 against r²SCAN+rVV10": {"on_each_member's_sign": {"agree": 2, "disagree": 0}, "on_each_pair's_order": {"agree": 1, "disagree": 0}, "mean_difference": 0.76, "mean_absolute_difference_as_percent_of_the_mean_size": 9.0, "mean_absolute_difference_in_changes_between_members_as_percent_of_their_mean_size": 0.0}, "HSE06 against r²SCAN+rVV10": {"on_each_member's_sign": {"agree": 2, "disagree": 0}, "on_each_pair's_order": {"agree": 1, "disagree": 0}, "mean_difference": 0.775, "mean_absolute_difference_as_percent_of_the_mean_size": 9.1, "mean_absolute_difference_in_changes_between_members_as_percent_of_their_mean_size": 5.5}}}, {"quantity": "the energy of the change from the bare film, against free HCl at 0 K, in eV for each (HCl taken up)", "methods_and_checks": ["Single points, in VASP unless another code is named, on r²SCAN+rVV10 structures that the learned potential PET-MAD searched, at 0 K with static nuclei. One-shot HSE06 is HSE06's energy and levels on r²SCAN+rVV10's orbitals, without self-consistency. It hasn't been checked against measurements. A search with twice the effort, from another seed, found a lower form, by over 0.02 J/m², in 3 of 34 films with an ending or moved ions that keep their phase. The largest gain was 0.09 J/m², or 8% of their mean surface energy. The records give the forms so found, but a film with no such start may have missed as much."], "members": [{"member": "n = 1", "note": "It was cut through a plane of cations, which left at least one face grooved or stepped, with its outer plane only partly filled. Its layers here are equal groups of cations in order of their heights as cut, and one may span two planes. It lies on another cut of the crystal than the one that breaks the fewest bonds, on which it ended higher or left its phase. Like films may lie on either cut, and a difference between them can be mainly due to that. The bare film that its change counts from lies on another cut of the crystal, so that change includes rearranging the film from one cut to the other. The bare film that its change counts from is only metastable, 0.44 J/m² over one that has left the phase, in r²SCAN+rVV10. Its cut leaves two unlike faces.", "r²SCAN+rVV10": -2.276, "r²SCAN": -2.174, "PBEsol": -2.045, "LDA": -2.29, "one-shot HSE06": -2.137, "HSE06": -2.143}, {"member": "n = 2", "note": "The bare film that its change counts from is only metastable, 0.44 J/m² over one that has left the phase, in r²SCAN+rVV10.", "r²SCAN+rVV10": -2.114, "r²SCAN": -1.885, "PBEsol": -1.792, "LDA": -2.198, "one-shot HSE06": -1.699, "HSE06": -1.698}], "agreement": {"margin": 0.03, "all methods": {"on_each_member's_sign": {"agree": 2, "disagree": 0}, "on_each_pair's_order": {"agree": 1, "disagree": 0}}, "r²SCAN against r²SCAN+rVV10": {"on_each_member's_sign": {"agree": 2, "disagree": 0}, "on_each_pair's_order": {"agree": 1, "disagree": 0}, "mean_difference": 0.165, "mean_absolute_difference_as_percent_of_the_mean_size": 7.5, "mean_absolute_difference_in_changes_between_members_as_percent_of_their_mean_size": 78.4}, "PBEsol against r²SCAN+rVV10": {"on_each_member's_sign": {"agree": 2, "disagree": 0}, "on_each_pair's_order": {"agree": 1, "disagree": 0}, "mean_difference": 0.276, "mean_absolute_difference_as_percent_of_the_mean_size": 12.6, "mean_absolute_difference_in_changes_between_members_as_percent_of_their_mean_size": 56.2}, "LDA against r²SCAN+rVV10": {"on_each_member's_sign": {"agree": 2, "disagree": 0}, "on_each_pair's_order": {"agree": 1, "disagree": 0}, "mean_difference": -0.049, "mean_absolute_difference_as_percent_of_the_mean_size": 2.2, "mean_absolute_difference_in_changes_between_members_as_percent_of_their_mean_size": 43.2}, "one-shot HSE06 against r²SCAN+rVV10": {"on_each_member's_sign": {"agree": 2, "disagree": 0}, "on_each_pair's_order": {"agree": 1, "disagree": 0}, "mean_difference": 0.277, "mean_absolute_difference_as_percent_of_the_mean_size": 12.6, "mean_absolute_difference_in_changes_between_members_as_percent_of_their_mean_size": 170.4}, "HSE06 against r²SCAN+rVV10": {"on_each_member's_sign": {"agree": 2, "disagree": 0}, "on_each_pair's_order": {"agree": 1, "disagree": 0}, "mean_difference": 0.274, "mean_absolute_difference_as_percent_of_the_mean_size": 12.5, "mean_absolute_difference_in_changes_between_members_as_percent_of_their_mean_size": 174.7}}}, {"quantity": "the mean surface stress, in N/m", "methods_and_checks": ["Single points, in VASP unless another code is named, on r²SCAN+rVV10 structures that the learned potential PET-MAD searched, at 0 K with static nuclei. One-shot HSE06 is HSE06's energy and levels on r²SCAN+rVV10's orbitals, without self-consistency. It hasn't been checked against measurements. A search with twice the effort, from another seed, found a lower form, by over 0.02 J/m², in 3 of 34 films with an ending or moved ions that keep their phase. The largest gain was 0.09 J/m², or 8% of their mean surface energy. The records give the forms so found, but a film with no such start may have missed as much."], "members": [{"member": "n = 1", "note": "It was cut through a plane of cations, which left at least one face grooved or stepped, with its outer plane only partly filled. Its layers here are equal groups of cations in order of their heights as cut, and one may span two planes. It lies on another cut of the crystal than the one that breaks the fewest bonds, on which it ended higher or left its phase. Like films may lie on either cut, and a difference between them can be mainly due to that. The bare film that its change counts from lies on another cut of the crystal, so that change includes rearranging the film from one cut to the other. The bare film that its change counts from is only metastable, 0.44 J/m² over one that has left the phase, in r²SCAN+rVV10. Its cut leaves two unlike faces.", "r²SCAN+rVV10": -1.91}, {"member": "n = 2", "note": "The bare film that its change counts from is only metastable, 0.44 J/m² over one that has left the phase, in r²SCAN+rVV10.", "r²SCAN+rVV10": -2.23}]}, {"quantity": "the polar shift in the film's middle, as a percentage of the crystal's", "methods_and_checks": ["Single points, in VASP unless another code is named, on r²SCAN+rVV10 structures that the learned potential PET-MAD searched, at 0 K with static nuclei. One-shot HSE06 is HSE06's energy and levels on r²SCAN+rVV10's orbitals, without self-consistency. It hasn't been checked against measurements. A search with twice the effort, from another seed, found a lower form, by over 0.02 J/m², in 3 of 34 films with an ending or moved ions that keep their phase. The largest gain was 0.09 J/m², or 8% of their mean surface energy. The records give the forms so found, but a film with no such start may have missed as much. With hydrogen on the faces, the levels depend on which of several nearly tied arrangements is lowest. In 33 of our first 94 watered films with several forms, those within 0.1 eV of each other differed by over 0.5 eV in the vacuum's step, and by up to 1.9 eV, or 30% of an ionisation energy."], "members": [{"member": "n = 1", "note": "It was cut through a plane of cations, which left at least one face grooved or stepped, with its outer plane only partly filled. Its layers here are equal groups of cations in order of their heights as cut, and one may span two planes. It lies on another cut of the crystal than the one that breaks the fewest bonds, on which it ended higher or left its phase. Like films may lie on either cut, and a difference between them can be mainly due to that. The bare film that its change counts from lies on another cut of the crystal, so that change includes rearranging the film from one cut to the other. The bare film that its change counts from is only metastable, 0.44 J/m² over one that has left the phase, in r²SCAN+rVV10. Its cut leaves two unlike faces.", "r²SCAN+rVV10": 100.0}, {"member": "n = 2", "note": "The bare film that its change counts from is only metastable, 0.44 J/m² over one that has left the phase, in r²SCAN+rVV10.", "r²SCAN+rVV10": 104.0}]}]}